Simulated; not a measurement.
{"fragment": "PH", "formula": "PH", "face": "tetragonal MoSi₂(110)", "about": "Part of a network of reactions for the thermal atomic layer deposition of MoSi2 on itself. The slab was cut from the crystal at rev-vdW-DF2's lattice (a = 3.215, c = 7.867 Å), and is 6.8 Å thick, with its lowest 50% of atoms held and Mo and Si outermost. In rev-vdW-DF2 its surface energy is 8% above that of the lowest face that was tried, (112), at chemical potentials midway between those of the film's equilibria with its two neighbouring solids. In rev-vdW-DF2's tests of this slab with Cl, CO and an adatom, a finer k-mesh than the energies' moved an energy of adsorption by up to 0.005 eV (0.2%), a wider cell (where the site was the same) by 0.007 eV (0.3%), and more held layers by 0.04 eV (2.1%), where the percentages are of those energies' mean size. The film is taken to be this form of the crystal, though it may grow in another, or be amorphous.", "method": "Plane-wave PAW DFT. rev-vdW-DF2 made the structures and vibrations, from starts that learned potentials proposed, and r²SCAN+rVV10, optB88-vdW and RPBE are single points on those structures. optB88-vdW is close kin to rev-vdW-DF2, so their agreement shows little, and RPBE has no dispersion, so it binds large fragments too weakly. A star marks what is adsorbed. Each fragment is alone in its cell on a clean face, where a film that grows is crowded and rough. Energies are electronic, with no zero-point energy unless they say so. The slab is Mo28Si56, with its lowest 42 atoms held, in a cell of 1.25 nm² by 22.5 Å, with a dipole correction. Its k-mesh is 2×2 shifted for structures and 3×3 for energies, which are extrapolated from a Gaussian smearing of 0.2 eV. Each energy had a search for lower electronic states. rev-vdW-DF2's also tested for a magnet, and the other methods have spin only where it found one. Free molecules and solids were relaxed in rev-vdW-DF2 too, in cells and meshes of their own, and each method has one cutoff for them and the slab. Atoms count as bonded within 1.22 times the sum of their covalent radii plus 0.1 Å, and hollows of different stacking aren't told apart. Wavenumbers are with the slab held still, so by the reduced mass the stretch of a bond to one of its atoms is too low, by up to about half where that atom is much the lighter.", "search": "The learned potential PET-MAD relaxed 32 starts, which were made by docking it at random sites. It then tried 16 changes to the lowest. Another learned potential relaxed 48 more starts. DFT relaxed 3 of the proposed structures.", "known_errors": ["Against 9 binding energies of H, O and small molecules on Ru, Rh and Ir, derived from measurements, the mean absolute error was 0.33 eV (29% of the mean size) in rev-vdW-DF2, 0.49 (43%) in r²SCAN+rVV10, 0.33 (29%) in optB88-vdW and 0.29 (25%) in RPBE. In rev-vdW-DF2, all of them were too strong. RPBE's error is mostly that of NH₃ and two alkanes, which it binds too weakly or not at all. In rev-vdW-DF2, 7 differences between them of over 0.2 eV (0.61 on average) were 25% off, and 100% had the right sign. So rev-vdW-DF2 missed our pass mark (0.2 eV and 25%, with differences under 50% off and 85% right in sign). Trends between faces are barely tested. No measured case had a halogen, a precursor or a large ligand, or was on Mo or a compound.", "A random 75 early fragments were searched again, about three times as hard and from another seed. In rev-vdW-DF2 that found a state over 0.1 eV lower (3% of a mean formation energy) in 6 of them, by at most 0.8 eV. The larger ones among them had had about 50 to 65 starts on PET-MAD, where later ones have 112."], "first_starts_that_became_something_else_on_PET-MAD": {"H* + P*": 7}, "formation_energy_eV": {"reaction": "PH3(g) → PH* + H2(g)", "rev-vdW-DF2": -1.24, "r²SCAN+rVV10": -1.38, "optB88-vdW": -1.15, "RPBE": -0.78, "range": "0.60 eV, 53% of their mean size (0.23 eV without RPBE)", "signs": "agree"}, "in_rev-vdW-DF2": {"bonded": "P to 2 Mo and 2 Si", "bonds_to_the_slab_Å": {"P1–Si(s)": [2.23, 2.23], "P1–Mo(s)": [2.75, 2.77]}, "own_bonds_Å": {"P1–H2": 1.43}, "bader_charge_e": -1.02, "bader_charges_e": {"P1": -0.64, "H2": -0.38}, "work_function_eV": {"clean": 4.45, "with_it": 4.3}, "d_band_centre_of_the_bonded_atoms_when_clean_eV": -0.11, "largest_move_of_a_slab_atom_Å": 0.25, "wavenumbers_cm-1": "106 216 333 377 443 2226", "poses_and_their_eV_above_it_on_the_structures_mesh": [["P to 2 Mo and 2 Si", 0.0], ["P to 1 Mo and 2 Si", 0.16]], "structure_Å": "P1 0.00 0.00 1.56; H2 0.00 -0.01 2.99; Si(s) 1.48 -0.30 -0.09; Si(s) -1.48 0.27 -0.09; Mo(s) -0.43 -2.22 -0.05; Mo(s) 0.42 2.20 -0.05"}, "run_times": ["a search for a fragment's poses with the learned potential PET-MAD (86 atoms): 163 s on 16 vCPUs (Intel Xeon).", "relaxations with a learned potential, and not DFT (86 atoms): 4 s on one shared H100.", "rev-vdW-DF2 relaxation of a slab, 4 runs (84 to 86 atoms): 23 to 119 s each on 16 vCPUs (AMD EPYC, Intel Xeon).", "rev-vdW-DF2 single point on a slab, with a search for lower electronic states, 3 runs (84 to 86 atoms): 35 to 324 s each on 16 vCPUs (AMD EPYC, Intel Xeon).", "r²SCAN+rVV10 single point on a slab, with a search for lower electronic states, 2 runs (84 to 86 atoms): 147 to 251 s each on 16 vCPUs (AMD EPYC, Intel Xeon).", "optB88-vdW single point on a slab, with a search for lower electronic states, 2 runs (84 to 86 atoms): 63 to 104 s each on 16 vCPUs (Intel Xeon).", "RPBE single point on a slab, with a search for lower electronic states, 2 runs (84 to 86 atoms): 37 to 101 s each on 16 vCPUs (Intel Xeon).", "rev-vdW-DF2 force constants of an adsorbate by finite differences in the DFT code (86 atoms): 128 s on 16 vCPUs (AMD EPYC)."]}